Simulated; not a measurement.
{"formula": "K2TlNpBr6", "space_group": "P2_1/c", "property": "relaxed structure and formation energy", "method": {"name": "r²SCAN+U (U = 1 eV on Np)", "program": "dft", "known_error": "On 18 oxides and halides of Np and Pu in our tests, each left out of the fit of its elements' energies, it missed measured formation enthalpies by 0.04 eV per atom on average, but, partly against estimated enthalpies, it put some halides 0.05 to 0.27 too low."}, "notes": ["A learned potential took the relaxation's first steps, and DFT finished it. No distortion of lower symmetry was looked for, except any that an order of spins or orbitals brings, so the crystal may be unstable against one.", "The values with spin–orbit coupling rest on a further run, with no atom moved and the spins started along c. All the others leave it out.", "The hull is built from a list of measured and predicted phases of these elements, in the same method. Most of those were relaxed by a learned potential and then loosely by DFT, which in a few left the potential's cell as it was.", "The energies of the metals with a U, and of O₂, F₂ and Cl₂, each have a shift that is fitted to measured formation enthalpies.", "In our tests on halides, partly against estimated enthalpies, the method favoured trivalent Np too much, by up to 0.25 eV per atom, which bears on the energy above the hull.", "A label such as Br1 counts that element's sites, in the structure's order.", "The formation energy is relative to bcc K, hcp Tl, Np's fitted energy and solid Br₂.", "Our list of phases has no other structure of this formula, so none was compared.", "The moments on neptunium are the spins alone, without the orbital moment, which opposes the spin and is usually as large or larger. The real moments on neptunium, and their order, may be quite different, or they may vanish.", "Neptunium has no stable isotope, so this crystal is radioactive.", "The formation energy isn't corrected for spin–orbit coupling.", "In our tests on NpO₂ and PuO₂, the gap in r²SCAN+U was 0.9 to 1.4 eV too narrow (against the measured gaps in McCleskey et al., J. Appl. Phys. 113, 013515, 2013).", "With spin–orbit coupling a gap in r²SCAN+U is usually too narrow, so it needn't be nearer the real one than the gap without.", "r²SCAN+U can choose the wrong magnetic order, or give one to a crystal that really has none."], "caution": "Some of these results are doubtful; see the notes after them.", "structure": {"cell": {"a": 7.76, "b": 8.57, "c": 13.436, "beta": 122.71}, "sites": [["K", "4e", 0.2057, 0.0909, 0.744], ["Tl", "2a", 0, 0, 0], ["Np", "2d", 0.5, 0, 0.5], ["Br", "4e", 0.1329, 0.1732, 0.4361], ["Br", "4e", 0.2636, 0.7112, 0.4213], ["Br", "4e", 0.413, 0.0654, 0.2647]], "relaxed_in": "r²SCAN+U (U = 1 eV on Np)", "before_relaxation": {"source": "a calculated one from the Alexandria database", "space_group": "P2_1/c", "cell": {"a": 7.892, "b": 8.553, "c": 13.898, "beta": 124.1}, "sites": [["K", "4e", 0.216, 0.086, 0.7502], ["Tl", "2a", 0, 0, 0], ["Np", "2d", 0.5, 0, 0.5], ["Br", "4e", 0.1371, 0.1779, 0.4306], ["Br", "4e", 0.2632, 0.7128, 0.4258], ["Br", "4e", 0.4105, 0.0587, 0.2699]]}}, "values": {"formation_energy_eV_per_atom": -1.786, "energy_above_hull_meV_per_atom": 27, "band_gap_eV": 2.78, "gap_is_direct": false, "least_direct_gap_eV": 2.8, "density_g_per_cm3": 4.41, "volume_Å3_per_atom": 37.59, "magnetic_order": "ferromagnetic", "kind_of_order_is_decided_in_this_method": false, "net_moment_μB_per_formula_unit": 4.0, "band_gap_with_spin_orbit_eV": 2.54, "dimensions_of_bonding": 3, "is_polar": false, "nearest_neighbours_Å": {"Np–Br": 2.9, "Tl–Br": 3.26, "K–Br": 3.29}, "neighbours": {"K": "7 Br at 3.29 to 3.93 Å [1 more Br at 4.27 Å]", "Tl": "6 Br (2 at 3.26 and 4 at 3.30 Å) [TlBr₆ octahedron, angles 83 to 97°]", "Np": "6 Br (2 at 2.90, 2 at 2.91 and 2 at 2.92 Å) [NpBr₆ octahedron]", "Br1": "1 Np at 2.90 Å, 1 Tl at 3.26 Å and 3 K (1 at 3.32, 1 at 3.55 and 1 at 3.93 Å)", "Br2": "1 Np at 2.92 Å, 1 Tl at 3.30 Å and 2 K at 3.38 and 3.51 Å", "Br3": "1 Np at 2.91 Å, 2 K at 3.29 and 3.31 Å and 1 Tl at 3.30 Å"}, "lowest_mixture_of_other_formulas": [{"formula": "K2NpBr5", "space_group": "Pnma", "share_of_atoms": 0.5, "formation_energy_eV_per_atom": -2.023, "structure_is_by_analogy": true}, {"formula": "Tl2NpBr5", "space_group": "Pnma", "share_of_atoms": 0.3, "formation_energy_eV_per_atom": -1.516, "structure_is_by_analogy": true}, {"formula": "K3TlBr4", "space_group": "I4/mmm", "share_of_atoms": 0.2, "formation_energy_eV_per_atom": -1.735, "structure_is_from": "Alexandria"}], "energy_above_that_mixture_meV_per_atom": 27}, "notes_on_the_results": {"notes": ["Through its 6 Br, Tl shares corners with 6 Np. Through its 6 Br, Np shares corners with 6 Tl. That count leaves out K.", "The magnetic order is undecided, since the lowest states are too close to rank with confidence. The spins lie 7.8 Å or more apart and hardly couple, so they would be paramagnetic at all but the lowest temperatures.", "Occupations of the f shells' natural orbitals, out of 1 for each spin, with U = 1 eV on Np: Np, majority 1.00 × 4, 0.04 × 2, 0.01 and minority 0.04, 0.03 × 2, 0.01 × 3, 0.00. These 5f orbitals are found without spin–orbit coupling, which would mix them, so the real states are combinations of them.", "The electrons with a U may settle in several states, and this is the lowest that a search found in this cell.", "The band gap is indirect, from the zone-boundary point k = (0, 0.5, 0.5) to the zone-boundary point k = (0.5, 0.5, −0.5). Both edges of the gap belong to the majority spin. The least direct gap within one spin lies at the zone-boundary point k = (0, 0.5, 0.5). Here k is in the reciprocal axes of the conventional cell."]}, "run_times": {"relaxation_and_ground_state": ["The learned potential PET-OMat, first guess at the structure, which DFT may not use (20 atoms): 14 s on 4 vCPUs (AMD EPYC).", "r²SCAN+U single point, 10 runs (spin-polarised): from 20 s (20 atoms, 12 k-points, light settings) to 5.7 min (20 atoms, 18 k-points) on 16 vCPUs (Intel Xeon), summing to 12 min.", "r²SCAN+U single point, 3 runs (20 atoms, spin-polarised, light settings): from 43 s (8 k-points) to 54 s (12 k-points) on 4 vCPUs (Intel Xeon), summing to 2.5 min.", "r²SCAN+U search for the lowest filling of the orbitals, 2 runs (20 atoms, 4 k-points, spin-polarised, light settings): 62 s to 7.5 min each on 4 vCPUs (Intel Xeon).", "r²SCAN+U relaxation, 3 runs (20 atoms, spin-polarised): from 5.5 min to 7.5 min (both of those: 60 k-points, 2 steps) on 16 vCPUs, summing to 19 min.", "r²SCAN+U single point with band energies, 3 runs (20 atoms, spin-polarised): from 37 s (12 k-points, bands at 16 k-points) to 3.6 min (60 k-points, bands at 45 k-points) on 16 vCPUs (Intel Xeon), summing to 6.2 min.", "r²SCAN+U+SOC single point with band energies (20 atoms, 12 k-points, bands at 16 k-points): 8.4 min on 16 vCPUs (Intel Xeon).", "r²SCAN+U+SOC single point with band energies (20 atoms, 12 k-points, with a search for the band edges over many further k-points): 24 min on 32 vCPUs (Intel Xeon).", "Together these used 26 vCPU-hours."]}}